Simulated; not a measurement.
{"formula": "CsRbPb2As2", "space_group": "P3m1", "property": "effective masses", "method": {"name": "r²SCAN+rVV10 without spin–orbit coupling or phonons, as the bare bands' conductivity masses, averaged over each edge's carriers at 300 K", "program": "The DFT code and BoltzTraP2 26.3.1"}, "notes": ["A carrier's mass is the harmonic mean over directions.", "The distance to the next band is the least at one k-point, among the states within 0.1 eV of the edge.", "Spin–orbit coupling on its heavy atoms can change the masses markedly.", "Coordinates of k are in the reciprocal axes of the conventional cell.", "The remaining notes are on the crystal's structure and ground state.", "The ground state's two gaps alone don't show whether spin–orbit coupling has inverted the bands.", "Without spin–orbit coupling, the gap in r²SCAN+rVV10 of a compound of Pb, Bi or Po can be far wider than the real one, as it is in PbTe and Bi₂Te₃.", "With spin–orbit coupling a gap in r²SCAN+rVV10 is usually too narrow, unless the bands are inverted, so it needn't be nearer the real one than the gap without."], "caution": "Some of these results are doubtful; see the notes after them.", "structure": {"cell": {"a": 4.326, "c": 13.276}, "sites": [["Cs", "1a", 0, 0, 0], ["Rb", "1b", "1/3", "2/3", 0.5009], ["Pb", "1c", "2/3", "1/3", 0.2314], ["Pb", "1c", "2/3", "1/3", 0.7169], ["As", "1a", 0, 0, 0.3319], ["As", "1b", "1/3", "2/3", 0.8171]], "relaxed_in": "r²SCAN+rVV10", "starting_structure": "a calculated one from the Open Quantum Materials Database"}, "values": {"electron_mass_mₑ": 0.32, "electron_masses_by_direction_mₑ": {"in the ab plane": 0.26, "along c": 0.65}, "electron_density_of_states_mass_mₑ": 0.36, "effective_density_of_conduction_states_at_300_K_per_cm3": 5.3e+18, "conduction_bottom_at": "Γ", "distance_to_the_next_conduction_band_eV": 0.21, "hole_mass_mₑ": 0.46, "hole_masses_by_direction_mₑ": {"in the ab plane": 0.55, "along c": 0.34}, "hole_density_of_states_mass_mₑ": 1.5, "effective_density_of_valence_states_at_300_K_per_cm3": 4.5e+19, "valence_top_at": "near k = (0.05, 0.05, 0)", "distance_to_the_next_valence_band_eV": 0.56}, "ground_state": {"method": "r²SCAN+rVV10", "program": "dft", "energy_above_hull_meV_per_atom": 10, "magnetic_order": "none"}, "notes_on_the_results": {"notes": ["Spin–orbit coupling may invert these bands, which would make these masses false."], "on_the_method": {"known_error": "Spin–orbit coupling takes much of this crystal's gap, so these masses can be far off, which our tests don't cover."}}, "run_times": {"this_property": ["r²SCAN+rVV10 single point with band energies, 2 runs (6 atoms, 144 k-points): 8 s (bands at 1 k-point) and 14 s (bands at 38 k-points) on 4 vCPUs (Intel Xeon).", "r²SCAN+rVV10 single point with band energies, 5 runs (6 atoms, 144 k-points): from 6 s (bands at 211 k-points) to 24 s (bands at 320 k-points) on 16 vCPUs, summing to 66 s.", "BoltzTraP2, band interpolation and Boltzmann transport (6 atoms, 3 bands, 516 irreducible k-points): 20 s on 4 vCPUs (Intel Xeon).", "Together these used 20 vCPU-minutes."]}}